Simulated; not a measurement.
{"defect": "interstitial O", "place": "2.9 Å into the amorphous Al₂O₃ from interface 2, the N face, (000-1), of Al₀.₂₅Ga₀.₇₅N under Al₂O₃", "stack": "Al₂O₃ on Al₀.₂₅Ga₀.₇₅N(0001)", "series": ["interstitial O in a stack of Al₂O₃ on Al₀.₂₅Ga₀.₇₅N(0001), by its depth at interface 2, the N face, (000-1), of Al₀.₂₅Ga₀.₇₅N under Al₂O₃"], "model": "The clean cell has 285 atoms and is 11.5 × 11.5 Å in the plane. It repeats 13 Å of Al₀.₂₅Ga₀.₇₅N and 11 Å of amorphous Al₂O₃, with no vacuum. The cell is a periodic stack of 13 Å of Al₀.₂₅Ga₀.₇₅N(0001), at GaN's r²SCAN lattice in the plane, and 11 Å of amorphous Al₂O₃, of about 3.2 g/cm³. The alloy's Al atoms lie at random, while its band edges are those of an ordered crystal. The channel's two faces have 12 N–Al, 10 Ga–O, 4 Al–O, 3 N–H and 1 Ga–H bonds. The film has just enough oxygen to close every shell. The learned potentials NEP89 and PET-MAD melted the film and cooled it over about 110 ps, with restraints that kept the faces' chosen bonds, the layers and a small dipole, and hindered its crystallising. It was chosen from several such quenches for a clean gap and a weak field in the channel, in r²SCAN, as Al₂O₃ on GaN(0001), whose elements were then changed. r²SCAN made and undid 24 defects in it, to let it settle, and relaxed its atoms and its period. A real interface has many local structures, and this is only one model. The disorder of so small a cell leaves a built-in field of about 0.6 V/nm in the film, in HSE06, which shifts its levels with depth. The Al₂O₃ has partly ordered, following the crystal, with its O in five planes, so it is no true glass, though its band edges are taken as the glass's.", "method": "Plane-wave PAW DFT in our DFT code, with waves that fade out about a cutoff of 510 eV and end at 561, the one k-point (¼, ¼, ¼) and 0.01 eV of Gaussian smearing. The meta-GGA r²SCAN and the screened hybrid HSE06 each relaxed all the atoms, at a fixed lattice. The learned potential PET-MAD, which knows no charge, relaxed 122 starts near this site and proposed 32 forms. Rough neutral single points, and then the relaxed states' orbitals, suggested which charges could be stable with the Fermi level between about -0.8 and 4.6 eV on HSE06's scale below. No charge past ±4 was tried, nor past ±2 in a cell that differs from the clean one only by an O atom or an added H. r²SCAN relaxed the likeliest forms, and some that were built by rule, with the charge 0, −1 or −2. In each charge that it held, it also relaxed any new form among the lowest two that another learned potential found from those forms and 32 or more distortions. That search had two rounds, whose starts and forms are counted together, repeats included. The second had more and other distortions, and handed up to twice as many forms to r²SCAN. HSE06 relaxed the lowest of them and further starts, with the charge 0, −1 or −2. Each charge's lowest state was then solved again, in every functional, with a free spin and a search for lower electronic states. A charge counts only if it stays at the defect. Its periodic images are removed by this study's own solution of Komsa and Pasquarello's model, with a Gaussian charge and a fitted dipole between layers of calculated permittivity, lined up at the far atoms. As a check, HSE06 relaxed each state again in a cell of twice the area, without that search. A layer's band edges are calculated apart, in the same functional on a k-mesh, and lined up by the potential at its inner atoms. They are the bulk material's, and lack a thin layer's confinement, though a monolayer's are those of the lone sheet. A crystal's have r²SCAN's shift from spin–orbit coupling, which nothing else has, and a glass's lie in the tails of its bands. No energy has vibrations or temperature.", "known_errors": "Against 10 measured levels of dangling bonds at Si and SiC under SiO₂, HSE06 was 0.58 eV off on average (28% of the gap). That failed our check, as it did no better between like cases than predicting no change. On Si its +1/0 levels were on average 0.31 eV too low (28%), and its 0/−1 levels 0.13 eV too high (12%). On SiC those of a C adatom over a second-layer C, which may not be the measured centre, were 2.01 eV too high (62%). On the hollow site, which was tried afterwards, its +1/0 level was 0.43 eV too low (13%), and its 0/−1 level 0.92 eV too high (28%). Against 46 measured levels of main-group defects in bulk crystals, placed in the middle of such stacks' channels, HSE06 gave a value for 43, and was 0.13 eV off on average (7% of the gap). That missed our marks, but beat predicting no change between like cases. Against 24 measured levels of transition metals placed likewise, HSE06 was 0.18 eV off on average (13% of the gap). That passed our check. Against 9 measured levels in insulators, which are less surely assigned, HSE06 gave a value for 7, and was 0.54 eV off on average (8% of the insulator's calculated gap), mostly too low. That missed our marks, but beat predicting no change between like cases. Against 36 measured valence offsets at insulators, HSE06 was 0.73 eV off on average (36% of their size), mostly too low. That missed our marks, but beat predicting no change between like cases. HSE06's isotropic hyperfine couplings were a median of 22% from 9 measured ones. That missed our marks, but beat predicting no change between like cases. This stack's HSE06 barrier for holes from Al₀.₂₅Ga₀.₇₅N into amorphous Al₂O₃, at its (0001) face, is 0.77 eV (77%) under the median of 2 laboratories' measurements. This stack's HSE06 barrier for electrons from Al₀.₂₅Ga₀.₇₅N into amorphous Al₂O₃, at its (0001) face, is 0.64 eV (30%) under one laboratory's measurement. A 4×4 k-mesh moved r²SCAN's formation energies of seven defects by up to 0.03 eV (about 1%) in a stack on Si that is 12 Å wide, and a Si vacancy's by 0.18 eV (about 5%) in one of 11 Å. The search for forms had one round unless the method says two, and it can miss a lower one, above all in a glass. After one round, a harder search put some charge over 0.1 eV lower in r²SCAN in 18 of 70 random defects, by 0.55 eV on average (19% of those formation energies) and up to 1.3. After two, a third round did so in 8 of 50 others, by 0.47 eV on average (23% of those formation energies) and up to 1.0. A state with fewer than two unpaired electrons had our DFT code's light search for lower electronic states, and its standard one lowered none of 180 such states. In 139 defects, VASP's r²SCAN levels on the same structures differed by 0.02 eV on average (0.8% of the first layer's HSE06 gap).", "notes": ["In HSE06 these atoms have left their sites in the clean stack, by up to 1.6 Å: in charge −1 and −2, O185. The energies and levels of such a charge include that rearrangement.", "In HSE06's charge −1 the added atom has displaced one of the stack's own, which leaves O185 as the interstitial. ", "In HSE06's charge −2 the added atom has pushed one of the stack's own over 2 Å away. The place given is the added atom's, and the trap may lie several Å from it.", "The defect may have further levels in its own layer's wider gap, since a charge whose orbital lies in the bands of Al₀.₂₅Ga₀.₇₅N can't be kept on it here.", "In charge −1 it lies 5.4 Å into the amorphous Al₂O₃ from interface 1, the Ga face, (0001), of Al₀.₂₅Ga₀.₇₅N under Al₂O₃."], "conventions": "Edges, levels and orbitals count from each functional's own valence edge of Al₀.₂₅Ga₀.₇₅N, where that layer comes nearest to the defect. A formation energy has the Fermi level there, and exchanges atoms with O₂ molecules. Atoms keep their numbers in the clean stack. The near atoms' places count from the defect's centre, with z across the layers. Each is at its periodic image nearest that, so a bond may cross the cell's edge. An IAO charge is an atom's charge in our DFT code's intrinsic atomic orbitals. A distortion includes any shift of whole layers against each other, which so small a cell can exaggerate.", "band_edges_eV": {"HSE06": {"Al₀.₂₅Ga₀.₇₅N": {"valence": 0.0, "conduction": 3.71}, "amorphous Al₂O₃": {"valence": -0.79, "conduction": 4.64}}, "HISS": {"Al₀.₂₅Ga₀.₇₅N": {"valence": 0.0, "conduction": 4.6}, "amorphous Al₂O₃": {"valence": -1.03, "conduction": 5.47}}, "TASK": {"Al₀.₂₅Ga₀.₇₅N": {"valence": 0.0, "conduction": 3.67}, "amorphous Al₂O₃": {"valence": -0.61, "conduction": 5.51}}, "r²SCAN": {"Al₀.₂₅Ga₀.₇₅N": {"valence": 0.0, "conduction": 2.89}, "amorphous Al₂O₃": {"valence": -0.54, "conduction": 3.83}}, "G₀W₀ from HSE06, in the bulk crystal, on HSE06's scale, with no like correction to the defect's levels": {"known_error": "G₀W₀'s edges aren't shown to be better than the hybrids'. It has no vertex terms or vibrations, its gap of Si is 1.41 eV, or 26% over the 1.12 measured at room temperature, and a start from r²SCAN made seven crystals' gaps 6 to 15% narrower.", "Al₀.₂₅Ga₀.₇₅N": {"valence": -0.83, "conduction": 3.65}}}, "lowest held charges as the Fermi level rises through the gap of Al₀.₂₅Ga₀.₇₅N": {"HSE06": ["0", "−2"], "HISS": ["0", "−2"], "TASK": ["0", "−1", "−2"], "r²SCAN": ["0", "−1", "−2"]}, "charge_transition_levels": [{"charges": "0/−1", "eV": {"HSE06": 1.43, "HISS": 1.89, "TASK": 0.28, "r²SCAN": 0.54}, "against Al₀.₂₅Ga₀.₇₅N": {"in the gap": ["HSE06", "HISS", "TASK", "r²SCAN"]}, "in_HSE06": {"both_charges_can_be_the_lowest": true, "mass_weighted_distortion_angstrom_root_u": 14.5, "note": "The two charges differ in their bonds, so the distortion and any relaxation energy include that rebonding, which may have a barrier.", "from the edges of Al₀.₂₅Ga₀.₇₅N, eV": {"over_valence": 1.43, "under_conduction": 2.29}, "from the edges of amorphous Al₂O₃, eV": {"over_valence": 2.22, "under_conduction": 3.22}, "eV in a cell of twice the area": 1.45}}, {"charges": "−1/−2", "eV": {"HSE06": 1.43, "HISS": 1.76, "TASK": 0.81, "r²SCAN": 0.94}, "against Al₀.₂₅Ga₀.₇₅N": {"in the gap": ["HSE06", "HISS", "TASK", "r²SCAN"]}, "in_HSE06": {"both_charges_can_be_the_lowest": true, "mass_weighted_distortion_angstrom_root_u": 3.3, "note": "The two charges differ in their bonds, so the distortion and any relaxation energy include that rebonding, which may have a barrier.", "from the edges of Al₀.₂₅Ga₀.₇₅N, eV": {"over_valence": 1.43, "under_conduction": 2.28}, "from the edges of amorphous Al₂O₃, eV": {"over_valence": 2.23, "under_conduction": 3.21}, "at the fixed atoms of charge −1": {"vertical_level_eV": 3.39, "relaxation_energy_eV": 1.96}, "eV in a cell of twice the area": 1.46}}], "U = E(q+1) + E(q−1) − 2E(q), in eV, by q": {"−1": {"HSE06": 0.01, "HISS": -0.13, "TASK": 0.54, "r²SCAN": 0.4}}, "charge_states": [{"charge": "0", "formation_energy_eV": {"HSE06": 1.03, "HISS": 0.91, "r²SCAN": 0.94}, "in_HSE06": {"net_spin_moment_mu_B": 0, "atoms": [{"atom": "O286", "bonds_angstrom": {"O237": 1.425, "Al240": 1.89, "Al208": 2.039}, "bond_angles_degrees": [97.1, 113.8, 114.9], "iao_charge": -0.42}, {"atom": "Al220", "bonds_angstrom": {"O254": 1.818, "O242": 1.831, "O269": 1.863, "N5": 1.912}, "bond_angles_degrees": [93.5, 95.0, 103.5, 110.6, 117.8, 134.8], "iao_charge": 1.28, "iao_charge_in_the_clean_stack": 1.26}, {"atom": "O282", "bonds_angstrom": {"Al273": 1.812, "Al240": 1.835, "Al195": 1.838}, "bond_angles_degrees": [97.3, 116.0, 130.3], "iao_charge": -0.89, "iao_charge_in_the_clean_stack": -0.88}, {"atom": "O237", "bonds_angstrom": {"O286": 1.425, "Al203": 1.933, "Al195": 2.001, "Al262": 2.107}, "bond_angles_degrees": [95.5, 97.7, 99.3, 114.6, 117.2, 132.9], "iao_charge": -0.42, "iao_charge_in_the_clean_stack": -0.87}, {"atom": "Al240", "bonds_angstrom": {"O193": 1.779, "O282": 1.835, "O170": 1.856, "O266": 1.865, "O286": 1.89}, "iao_charge": 1.31, "iao_charge_in_the_clean_stack": 1.33}], "new_bonds_angstrom": {"Al208–O286": 2.04, "O237–O286": 1.42, "Al240–O286": 1.89}, "broken_bonds_angstrom": {"Al220–O282": 2.37, "O237–Al240": 2.5}, "largest_move_of_a_host_atom_angstrom": {"within 5 Å": 0.27, "beyond": 0.11}, "included_correction_for_periodic_images_eV": 0.0, "near_atoms_angstrom": {"O286": [0.0, 0.0, 0.0], "O237": [0.42, -1.01, -0.91], "Al240": [1.05, 1.4, -0.7], "Al208": [0.37, -0.41, 1.96], "O282": [2.41, 0.39, 0.01], "O269": [0.94, 1.43, 1.81], "O266": [-0.57, 2.32, -0.69], "O187": [-1.29, -1.14, 1.87], "Al236": [-2.03, 1.65, -0.1], "Al195": [2.21, -1.43, -0.13], "O184": [-2.77, 0.11, 0.03], "O264": [1.59, -1.66, 1.6], "O170": [1.5, 0.84, -2.41], "Al262": [0.37, -0.43, -2.94], "O216": [-1.84, 1.69, 1.67], "O185": [-1.27, 0.26, -2.79], "Al203": [-0.17, -2.83, -1.22], "O193": [1.66, 3.06, -0.5], "Al220": [2.78, 1.72, 1.94], "Al273": [4.19, 0.45, -0.27], "O242": [4.27, 0.73, 1.56], "O254": [3.44, 3.27, 1.27], "N5": [2.75, 1.77, 3.85]}}, "change of HSE06's formation energy in a cell of twice the area, eV": -0.06, "higher_forms_without_the_electronic_search": {"HSE06": [{"eV_higher": 0.18, "net_spin_moment_mu_B": 0, "new_bonds_angstrom": {"O170–O185": 1.43, "O170–Al236": 1.97, "Al178–O237": 1.74, "Al195–O286": 1.8, "Al203–O286": 1.91, "O217–Al262": 2.21, "Al259–O266": 1.9, "Al262–O286": 1.91}, "broken_bonds_angstrom": {"O170–Al178": 4.34, "O170–Al262": 2.8, "O185–Al255": 2.59, "Al195–O237": 3.29, "Al203–O237": 4.23}}], "r²SCAN": [{"eV_higher": 0.16, "net_spin_moment_mu_B": 0, "new_bonds_angstrom": {"O170–O185": 1.47, "O170–Al236": 1.98, "Al178–O237": 1.75, "Al195–O286": 1.8, "Al203–O286": 1.92, "O217–Al262": 2.18, "Al259–O266": 1.91, "Al262–O286": 1.91}, "broken_bonds_angstrom": {"O170–Al178": 4.34, "O170–Al262": 2.82, "O185–Al255": 2.55, "Al195–O237": 3.3, "Al203–O237": 4.23}}, {"eV_higher": 0.27, "net_spin_moment_mu_B": 0, "new_bonds_angstrom": {"Al195–O286": 1.92, "Al208–O286": 2.28, "O237–O286": 1.44, "Al240–O286": 1.92}, "broken_bonds_angstrom": {"Al195–O237": 2.86, "O237–Al240": 2.78}}, {"eV_higher": 0.31, "net_spin_moment_mu_B": 0, "new_bonds_angstrom": {"O170–Al204": 1.73, "Al178–O237": 1.71, "O185–O246": 1.52, "Al195–O286": 1.83, "Al203–O286": 1.89, "Al259–O266": 2.18, "Al262–O286": 1.91}, "broken_bonds_angstrom": {"O170–Al178": 3.94, "O185–Al204": 3.32, "Al195–O237": 3.06, "Al203–O237": 4.03}}, {"eV_higher": 0.39, "net_spin_moment_mu_B": 0, "new_bonds_angstrom": {"O237–O286": 1.43, "Al240–O286": 1.87, "Al262–O286": 2.02}, "broken_bonds_angstrom": {"Al189–O233": 2.4, "Al196–O234": 2.69, "Al220–O282": 2.38, "O237–Al240": 2.73, "O237–Al262": 2.84}}, {"eV_higher": 0.54, "net_spin_moment_mu_B": 0, "new_bonds_angstrom": {"Al203–O286": 1.79, "O237–O286": 1.46}, "broken_bonds_angstrom": {"Al203–O237": 2.54}}, {"eV_higher": 1.47, "net_spin_moment_mu_B": 0, "new_bonds_angstrom": {"O184–O286": 1.56, "Al236–O286": 1.8, "Al241–O286": 2.02}}]}}, {"charge": "−1", "formation_energy_eV": {"HSE06": 2.45, "HISS": 2.8, "r²SCAN": 1.48}, "in_HSE06": {"net_spin_moment_mu_B": 1, "atoms": [{"atom": "O286", "bonds_angstrom": {"Al195": 1.814, "Al203": 1.918, "Al262": 1.944, "Al240": 2.213}, "bond_angles_degrees": [75.7, 87.6, 96.2, 101.8, 121.1, 160.0], "iao_charge": -0.88}, {"atom": "O185", "bonds_angstrom": {"Al255": 1.842, "Al203": 2.097, "Al262": 2.117}, "bond_angles_degrees": [78.7, 114.8, 156.5], "iao_charge": -0.53, "iao_charge_in_the_clean_stack": -0.91}, {"atom": "O170", "bonds_angstrom": {"Al204": 1.73, "Al262": 1.863, "Al240": 1.927}, "bond_angles_degrees": [84.9, 103.9, 140.1], "iao_charge": -0.91, "iao_charge_in_the_clean_stack": -0.89}, {"atom": "Al178", "bonds_angstrom": {"O237": 1.709, "O197": 1.764, "O207": 1.809, "O281": 1.836}, "bond_angles_degrees": [90.3, 96.3, 106.4, 107.1, 123.7, 135.3], "iao_charge": 1.36, "iao_charge_in_the_clean_stack": 1.37}, {"atom": "Al204", "bonds_angstrom": {"O170": 1.73, "O256": 1.74, "O176": 1.765, "O232": 1.822}, "bond_angles_degrees": [102.8, 105.2, 108.4, 111.1, 112.2, 116.2], "iao_charge": 1.35, "iao_charge_in_the_clean_stack": 1.36}, {"atom": "Al195", "bonds_angstrom": {"O286": 1.814, "O264": 1.859, "O260": 1.885, "O205": 1.912, "O282": 1.929}, "iao_charge": 1.32, "iao_charge_in_the_clean_stack": 1.32}, {"atom": "O237", "bonds_angstrom": {"Al178": 1.709, "Al262": 1.816, "Al240": 1.866}, "bond_angles_degrees": [88.0, 124.1, 146.9], "iao_charge": -0.9, "iao_charge_in_the_clean_stack": -0.87}, {"atom": "Al203", "bonds_angstrom": {"O250": 1.88, "O268": 1.887, "O286": 1.918, "O233": 1.994, "O260": 2.026, "O185": 2.097}, "iao_charge": 1.3, "iao_charge_in_the_clean_stack": 1.33}], "new_bonds_angstrom": {"O170–Al204": 1.73, "Al178–O237": 1.71, "O185–Al203": 2.1, "Al195–O286": 1.81, "Al203–O286": 1.92, "Al240–O286": 2.21, "Al259–O266": 2.14, "Al262–O286": 1.94}, "broken_bonds_angstrom": {"O170–Al178": 3.93, "O185–Al204": 3.36, "Al195–O237": 3.04, "Al203–O237": 3.98}, "largest_move_of_a_host_atom_angstrom": {"within 5 Å": 2.47, "beyond": 0.15}, "hirshfeld_spins": {"O185": 0.68, "O246": 0.25}, "hyperfine_couplings_MHz": [{"atom": "O185", "isotope": "O-17", "isotropic": -53.3, "principal_values": [-288.9, 64.0, 65.0]}, {"atom": "O246", "isotope": "O-17", "isotropic": -37.9, "principal_values": [-130.2, 8.1, 8.5]}, {"atom": "Al255", "isotope": "Al-27", "isotropic": -38.1, "principal_values": [-39.7, -38.6, -36.0]}, {"atom": "Al203", "isotope": "Al-27", "isotropic": -7.9, "principal_values": [-8.8, -8.7, -6.2]}], "localised_orbitals": [{"eV": 2.75, "spin": "down", "filling": 0.0, "share_on_the_near_atoms": 0.7, "largest_shares": {"O185": 0.64, "O246": 0.24}}], "included_correction_for_periodic_images_eV": 0.12, "near_atoms_angstrom": {"O286": [0.46, -0.85, -0.9], "Al240": [0.89, 1.32, -1.05], "O266": [-0.47, 2.18, -0.01], "Al208": [0.38, -0.47, 2.27], "O282": [2.28, 0.59, 0.13], "Al195": [2.02, -1.31, -0.09], "O269": [0.81, 1.24, 1.99], "O187": [-1.25, -1.07, 1.85], "O170": [-0.53, 1.07, -2.33], "O184": [-2.73, 0.15, 0.05], "Al236": [-2.15, 1.76, 0.03], "O264": [1.58, -1.6, 1.69], "Al262": [0.39, -0.47, -2.81], "Al203": [-0.29, -2.57, -1.3], "O237": [1.84, 0.58, -2.48], "O185": [-1.52, -1.32, -2.45], "O216": [-2.14, 1.81, 1.82], "O250": [-1.75, -2.85, -0.14], "O260": [1.37, -3.07, -0.26], "O233": [0.65, -2.27, -3.03], "O205": [3.9, -1.32, -0.42], "Al204": [-1.08, 1.71, -3.84], "O281": [3.87, 1.92, -1.46], "Al178": [3.34, 1.17, -3.05], "Al255": [-2.79, -0.89, -3.71], "O268": [-0.74, -4.21, -2.12], "O256": [-1.95, 3.16, -3.42], "O232": [-2.15, 0.54, -4.74], "O176": [0.32, 2.34, -4.72], "O207": [4.85, 0.18, -3.1], "O197": [3.05, 1.77, -4.68]}}, "change of HSE06's formation energy in a cell of twice the area, eV": -0.04, "higher_forms_without_the_electronic_search": {"r²SCAN": [{"eV_higher": 0.53, "net_spin_moment_mu_B": 1, "new_bonds_angstrom": {"O170–Al204": 1.91, "O170–Al236": 1.95, "Al178–O237": 1.76, "Al195–O286": 1.82, "Al203–O286": 1.93, "Al259–O266": 1.88, "Al262–O286": 1.93}, "broken_bonds_angstrom": {"O170–Al178": 4.34, "O170–Al262": 2.84, "Al195–O237": 3.23, "Al203–O237": 4.13}}, {"eV_higher": 0.59, "net_spin_moment_mu_B": 1, "new_bonds_angstrom": {"Al208–O286": 1.93, "Al236–O286": 2.01, "Al240–O286": 1.84, "Al247–O266": 2.26}, "broken_bonds_angstrom": {"Al220–O282": 2.34, "O237–Al240": 2.56}}, {"eV_higher": 0.75, "net_spin_moment_mu_B": 1, "new_bonds_angstrom": {"Ga16–O269": 2.15, "Al208–O286": 1.73, "Al240–O286": 1.98, "Al259–O286": 1.83}, "broken_bonds_angstrom": {"Al208–O269": 3.53}}]}}, {"charge": "−2", "formation_energy_eV": {"HSE06": 3.89, "HISS": 4.56, "r²SCAN": 2.43}, "in_HSE06": {"net_spin_moment_mu_B": 0, "atoms": [{"atom": "O286", "bonds_angstrom": {"Al195": 1.803, "Al203": 1.882, "Al262": 1.964}, "bond_angles_degrees": [82.4, 115.9, 124.1], "iao_charge": -0.88}, {"atom": "O170", "bonds_angstrom": {"Al204": 1.734, "Al262": 1.869, "Al240": 1.905}, "bond_angles_degrees": [86.3, 102.2, 141.9], "iao_charge": -0.91, "iao_charge_in_the_clean_stack": -0.89}, {"atom": "Al178", "bonds_angstrom": {"O237": 1.71, "O197": 1.763, "O207": 1.807, "O281": 1.842}, "bond_angles_degrees": [90.0, 96.9, 106.6, 107.0, 124.9, 133.7], "iao_charge": 1.36, "iao_charge_in_the_clean_stack": 1.37}, {"atom": "O185", "bonds_angstrom": {"Al255": 1.773, "Al203": 1.79, "Al262": 2.065}, "bond_angles_degrees": [81.9, 112.5, 149.2], "iao_charge": -0.91, "iao_charge_in_the_clean_stack": -0.91}, {"atom": "Al204", "bonds_angstrom": {"O170": 1.734, "O256": 1.744, "O176": 1.767, "O232": 1.822}, "bond_angles_degrees": [101.8, 104.1, 107.3, 111.7, 114.5, 116.1], "iao_charge": 1.35, "iao_charge_in_the_clean_stack": 1.36}, {"atom": "Al195", "bonds_angstrom": {"O286": 1.803, "O260": 1.82, "O264": 1.873, "O205": 1.923, "O282": 1.961}, "iao_charge": 1.31, "iao_charge_in_the_clean_stack": 1.32}, {"atom": "O237", "bonds_angstrom": {"Al178": 1.71, "Al240": 1.849, "Al262": 1.85}, "bond_angles_degrees": [88.5, 122.5, 147.7], "iao_charge": -0.9, "iao_charge_in_the_clean_stack": -0.87}, {"atom": "Al203", "bonds_angstrom": {"O185": 1.79, "O250": 1.843, "O286": 1.882, "O268": 1.894, "O233": 2.068}, "iao_charge": 1.31, "iao_charge_in_the_clean_stack": 1.33}], "new_bonds_angstrom": {"O170–Al204": 1.73, "Al178–O237": 1.71, "O185–Al203": 1.79, "Al195–O286": 1.8, "Al203–O286": 1.88, "Al259–O266": 2.11, "Al262–O286": 1.96}, "broken_bonds_angstrom": {"O170–Al178": 3.9, "O185–Al204": 3.34, "Al195–O237": 3.06, "Al203–O237": 3.95, "Al203–O260": 2.64}, "largest_move_of_a_host_atom_angstrom": {"within 5 Å": 2.43, "beyond": 0.17}, "included_correction_for_periodic_images_eV": 0.44, "near_atoms_angstrom": {"O286": [0.47, -0.94, -0.89], "Al240": [0.9, 1.34, -1.06], "O266": [-0.47, 2.2, 0.01], "Al208": [0.38, -0.47, 2.27], "O282": [2.27, 0.6, 0.13], "Al195": [2.03, -1.34, -0.08], "O187": [-1.25, -1.07, 1.86], "O269": [0.81, 1.24, 1.99], "O170": [-0.52, 1.13, -2.31], "O184": [-2.75, 0.16, 0.08], "Al236": [-2.14, 1.76, 0.03], "O264": [1.61, -1.57, 1.73], "Al262": [0.3, -0.48, -2.79], "Al203": [-0.58, -2.41, -1.41], "O237": [1.81, 0.55, -2.47], "O185": [-1.56, -1.26, -2.38], "O216": [-2.14, 1.81, 1.82], "O250": [-1.82, -2.87, -0.12], "O260": [1.59, -3.11, -0.09], "O233": [0.61, -2.25, -3.1], "O205": [3.92, -1.31, -0.43], "Al204": [-1.11, 1.71, -3.83], "O281": [3.86, 1.92, -1.46], "Al178": [3.31, 1.14, -3.04], "Al255": [-2.72, -0.98, -3.69], "O268": [-0.79, -4.15, -2.14], "O256": [-1.97, 3.17, -3.43], "O232": [-2.16, 0.54, -4.74], "O176": [0.29, 2.35, -4.72], "O207": [4.84, 0.17, -3.09], "O197": [3.03, 1.75, -4.67]}}, "change of HSE06's formation energy in a cell of twice the area, eV": -0.01, "higher_forms_without_the_electronic_search": {"r²SCAN": [{"eV_higher": 0.59, "net_spin_moment_mu_B": 0, "new_bonds_angstrom": {"O170–Al204": 1.86, "O170–Al236": 1.88, "Al178–O237": 1.76, "Al195–O286": 1.81, "Al203–O286": 1.89, "Al259–O266": 1.82, "Al262–O286": 1.93}, "broken_bonds_angstrom": {"O170–Al178": 4.33, "O170–Al262": 2.99, "Al195–O237": 3.18, "Al203–O237": 4.09}}, {"eV_higher": 0.67, "net_spin_moment_mu_B": 0, "new_bonds_angstrom": {"Ga16–O269": 2.04, "Al208–O286": 1.73, "Al240–O286": 1.96, "Al259–O286": 1.87}, "broken_bonds_angstrom": {"Al208–O269": 3.5}}, {"eV_higher": 0.74, "net_spin_moment_mu_B": 0, "new_bonds_angstrom": {"Al208–O286": 1.85, "Al236–O286": 1.84, "Al240–O286": 1.78, "Al247–O266": 2.01}, "broken_bonds_angstrom": {"Al203–O233": 2.4, "Al220–O282": 2.44, "O237–Al240": 2.61}}]}}], "to_add_to_HSE06's_formation_energies_eV": {"with O from amorphous Al₂O₃ that is in equilibrium with the element Al": 5.0}, "agreement_of_the_functionals": {"formation_energies_of_one_sign": "3 of 3"}, "run_times": ["r²SCAN relaxation in our DFT code (285 atoms): 55 s on 16 vCPUs (AMD EPYC).", "search of the defect's forms with the learned potential PET-MAD, 2 runs (286 atoms): 438 to 582 s each on 16 vCPUs (Intel Xeon).", "r²SCAN single point with a search for lower states in our DFT code (285 atoms): 111 s on 16 vCPUs (AMD EPYC).", "r²SCAN rough single points on the proposed forms in our DFT code, 7 runs (286 atoms): 137 to 263 s each on 16 vCPUs (AMD EPYC 9755, Intel Xeon 6975P-C).", "r²SCAN relaxation in our DFT code, 23 runs (285 to 286 atoms): 11 to 32 s each on one H100.", "relaxations with a learned potential, and not DFT, 6 runs (286 atoms): 10 to 20 s each on one shared H100.", "r²SCAN single point with a search for lower states in our DFT code, 5 runs (286 atoms): 12 to 22 s each on one H100.", "HSE06 relaxation in our DFT code (285 atoms): 322 s on 16 vCPUs (AMD EPYC).", "HSE06 single point with a search for lower states in our DFT code (285 atoms): 36 s on one H200.", "HSE06 relaxation in our DFT code, 7 runs (286 to 571 atoms): 16 to 87 s each on one H100.", "HSE06 single point with a search for lower states in our DFT code, 4 runs (286 atoms): 37 to 80 s each on one H100.", "HISS single point with a search for lower states in our DFT code, 3 runs (286 atoms): 51 to 56 s each on one H100.", "HISS single point with a search for lower states in our DFT code (285 atoms): 59 s on one H200.", "TASK single point with a search for lower states in our DFT code, 3 runs (286 atoms): 13 to 22 s each on one H100.", "TASK single point with a search for lower states in our DFT code (285 atoms): 141 s on 16 vCPUs (AMD EPYC).", "HSE06 single point with a search for lower states in our DFT code (286 atoms): 658 s on 32 vCPUs (AMD EPYC).", "HSE06 relaxation in our DFT code (570 atoms): 31 s on one H200."]}